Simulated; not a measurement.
{"formula": "Mg2Co2Ga", "space_group": "P4/mbm", "property": "magnetic moments under pressure", "method": {"name": "r²SCAN, from cells of slightly less and more volume with the shape and atoms relaxed, at 0 K", "program": "dft", "known_error": "In our tests of r²SCAN on three strongly magnetic metals, the net moment's fall with pressure was within 12% of the measured one in two of them, but three times too small in YFe₂, and in 29 crystals whose d ln m/d ln V was 1 or more, another meta-GGA found no magnetic order in half, and typically differed by a factor of two in the rest."}, "notes": ["The remaining notes are on the crystal's structure and ground state.", "r²SCAN puts the magnetic metals Cr, Fe and Co too low in energy beside many of their compounds, so one that has been made can seem unstable, most of all where that element is among its competing phases.", "r²SCAN can give a metal moments that are too large, or that the real one lacks, and can choose the wrong order."], "values": {"log_moment_slope_with_log_volume": 1.16, "hydrostatic_bulk_modulus_GPa": 91.8}, "structure": {"cell": {"a": 6.017, "c": 4.173}, "sites": [["Mg", "4g", 0.1702, 0.6702, 0], ["Co", "4h", 0.3698, 0.8698, 0.5], ["Ga", "2b", 0, 0, 0.5]], "relaxed_in": "r²SCAN", "starting_structure": "a calculated one from the Open Quantum Materials Database"}, "ground_state": {"method": "r²SCAN", "program": "dft", "energy_above_hull_meV_per_atom": 77, "magnetic_order": "antiferromagnetic"}, "notes_on_the_results": {"notes": ["With 2% less and more volume (steps of 0.02 in ln V), and the shape and atoms relaxed, in the same magnetic order, the pressure changes by +1.91 and −1.76 GPa, which is a bulk modulus of 91.8 GPa. Each 1% of volume changes a by 0.28% and c by 0.44%.", "The integral of the spin density's size, which is 0.75 μB per atom, changes by −2.36% when squeezed and by +2.28% when stretched, so d ln m/d ln V is 1.16."]}, "run_times": {"this_property": ["r²SCAN relaxation in a fixed cell, 5 runs (20 atoms, 294 k-points, spin-polarised): from 23 s to 57 s (both of those: 3 steps) on 16 vCPUs (Intel Xeon), summing to 2.9 min."]}}